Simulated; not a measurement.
{"formula": "V3Ni4Ga2", "space_group": "P-3m1", "property": "electric field gradients and quadrupole couplings", "method": {"name": "r²SCAN", "program": "our DFT code", "known_error": "In our tests on 74 crystals, none a known magnet or with a U, 83 quadrupole couplings lay typically 10% from the measured ones, but small ones can be far off, and in four salts with nearly degenerate d orbitals Fe's Mössbauer splittings were mostly 1.6 to 3 times too large."}, "notes": ["The gradients are for atoms at rest. Vzz is the tensor's principal value of largest size. A coupling is the size of eQVzz/h, for the isotope's tabulated quadrupole moment Q (Stone, IAEA, INDC(NDS)-0833, 2021). A site's number counts its element's sites in the structure's order.", "The gradients are those of the magnetic state, whose order, uneven filling of the orbitals or slight distortion can give a site a gradient or an asymmetry that the structure's symmetry forbids. Where it makes a site's atoms differ, the largest is given. An NQR line leaves out the hyperfine field of that order, which would split it.", "The remaining notes are on the crystal's structure and ground state.", "r²SCAN can give a metal moments that are too large, or that the real one lacks, and can choose the wrong order."], "caution": "Some of these results are doubtful; see the notes after them.", "values": {"sites": {"V1": {"Vzz_1e21_V_per_m2": 1.64, "asymmetry": 0.0, "isotope": "51V", "quadrupole_coupling_size_MHz": 2.07, "highest_NQR_line_MHz": 0.443}, "V2": {"Vzz_1e21_V_per_m2": 0.65, "asymmetry": 0.0, "isotope": "51V", "quadrupole_coupling_size_MHz": 0.816, "highest_NQR_line_MHz": 0.175}, "Ni1": {"Vzz_1e21_V_per_m2": -1.0, "asymmetry": 0.0, "isotope": "61Ni", "quadrupole_coupling_size_MHz": 3.91, "highest_NQR_line_MHz": 1.95}, "Ni2": {"Vzz_1e21_V_per_m2": -1.61, "asymmetry": 0.0, "isotope": "61Ni", "quadrupole_coupling_size_MHz": 6.32, "highest_NQR_line_MHz": 3.16}, "Ga": {"Vzz_1e21_V_per_m2": -2.04, "asymmetry": 0.0, "Vzz_axis": "along c (along its bonds to Ni and V)", "isotope": "69Ga", "quadrupole_coupling_size_MHz": 8.45, "highest_NQR_line_MHz": 4.23}}}, "structure": {"cell": {"a": 4.059, "c": 7.606}, "sites": [["V", "1a", 0, 0, 0], ["V", "2d", "1/3", "2/3", 0.4334], ["Ni", "2c", 0, 0, 0.3341], ["Ni", "2d", "1/3", "2/3", 0.0979], ["Ga", "2d", "1/3", "2/3", 0.7784]], "relaxed_in": "r²SCAN", "starting_structure": "a calculated one from the Alexandria database"}, "ground_state": {"method": "r²SCAN", "program": "our DFT code", "energy_above_hull_meV_per_atom": 30, "magnetic_order": "antiferromagnetic", "kind_of_order_is_decided_in_this_method": false}, "notes_on_the_results": {"notes": ["By Löwdin's projections, Ga's p orbital along the axis of Vzz holds 1.01 electrons, and the two across it 0.99 each on average. These counts move charge from anions to cations, so they compare only between sites with like neighbours, and to about 0.03 electron. In our tests an imbalance of under 0.2 electron followed the gradient poorly.", "The gradient at Ni1 and Ni2 is less sure than the known error says. In our repeats of gradients over 0.3 × 10²¹ V/m² that passed our other checks, our DFT code's and VASP's sizes differed by over a quarter at 17 of 48 sites of Ni and 12 of 44 of Ir, against 4% of all others.", "At V1, V2, Ni1 and Ni2, a coarser mesh of k-points may change the gradient by up to a quarter, or by 0.04 × 10²¹ V/m² where it is small.", "The remaining notes are on the crystal's structure and ground state.", "The magnetic order is undecided, since the lowest states are too close to rank with confidence."]}, "run_times": {"this_property": ["Our DFT code, r²SCAN single point with electric field gradients, 2 runs (18 atoms, spin-polarised): 37 s (576 k-points) and 70 s (972 k-points) on 16 vCPUs (AMD EPYC).", "Our DFT code, r²SCAN single point (18 atoms, 588 k-points, spin-polarised): 46 s on 16 vCPUs (AMD EPYC).", "Together these used 41 vCPU-minutes."]}}